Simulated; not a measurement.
{"formula": "Cs3AsS4", "space_group": "Pnma", "property": "point defect", "of": {"defect": "Ho on Cs's site", "site": ["Cs", "8d", 0.0373, 0.5391, 0.2956]}, "method": {"name": "HSE06 supercell at one k-point, with the atoms held where r²SCAN+rVV10 left them after a search in PBEsol, and corrected for its size, with the 4f electrons of Ho held in the core, as many as Ho³⁺ has", "program": "VASP 6.6.1, with our DFT code for the band gap and the permittivities, and pydefect 0.10.1 for the correction", "known_error": "This sort of defect wasn't checked systematically, but donors' levels deeper than 0.1 eV were 0.3 eV from measured ones on average, and anion vacancies' 0.5 eV; any level at which the 4f shell of Ho gains or loses an electron is missing, and so is any charge that needs one."}, "notes": ["Charges from +2 to −2 were calculated, in a supercell of 64 atoms whose images lie 13.7 Å apart. There, at one mean-value k-point, away from Γ, VASP relaxed 20 defect structures with PBEsol, and then, with r²SCAN+rVV10, the best at each charge that the defect held. A relaxation stops, often at its first step in the second functional, once it is predicted to gain under 4 meV more in the first or 8 meV in the second, and that gain is counted. One that runs out of steps may have up to 50 meV left. The size correction (after Kumagai and Oba) uses a static permittivity of 6.5 to 8.5 by axis. Of two sites it is on the one that is lowest at a charge of +2, by 1.85 eV in PBEsol. Its other charges were started only there, and on another site its levels may differ.", "Only the nearest neighbours are listed, so longer bonds may be left out.", "The remaining notes are on the crystal's structure and ground state.", "The gap in r²SCAN+rVV10 is typically 20 to 30% too narrow, by our tests."], "caution": "Some of these results are doubtful; see the notes after them.", "structure": {"cell": {"a": 9.691, "b": 11.579, "c": 9.68}, "sites": [["Cs", "4c", 0.1577, 0.25, 0.0938], ["Cs", "8d", 0.0373, 0.5391, 0.2956], ["As", "4c", 0.2255, 0.25, 0.522], ["S", "4c", 0.018, 0.25, 0.4343], ["S", "4c", 0.2129, 0.25, 0.746], ["S", "8d", 0.1682, 0.5948, 0.9551]], "relaxed_in": "r²SCAN+rVV10", "starting_structure": "a calculated one from the Alexandria database"}, "values": {"host_band_gap_eV": 3.47, "stable_charges": null, "transition_levels": [{"charges": "+2/0", "above_valence_band_eV": 1.97, "below_conduction_band_eV": 1.5}, {"charges": "0/-2", "above_valence_band_eV": null, "below_conduction_band_eV": null}]}, "ground_state": {"method": "r²SCAN+rVV10", "program": "our DFT code", "energy_above_hull_meV_per_atom": 0, "magnetic_order": "none"}, "notes_on_the_results": {"notes": ["VASP then ran HSE06 on five of the defect's structures and on the perfect cell, with the atoms held. Those are the states that were stable in r²SCAN or might become so, and the hybrid hasn't tested any other charge. The valence-band top is the perfect cell's highest level, moved by r²SCAN's step from its k-point to the true top, and the gap of 3.5 eV is HSE06's by our DFT code.", "The study in r²SCAN has these doubts. At a charge of −1, but for the move of the conduction-band bottom to HSE06's, electrons are bound hardly more deeply than in the perfect crystal, if at all, and may lie on the host. So that charge isn't counted. Whether a charge more negative than 0 is stable isn't known, since that turns on an energy that this method can't give. The hybrid ran only on its structures, so a level beside a charge of −1 isn't settled here either.", "As the Fermi level rises through the gap, the defect's charge seems to go from +2 to 0, then −2. (+2/0) lies 1.97 eV above the valence-band top and 1.50 eV below the conduction-band bottom. It takes more than one electron at once, but there the charge +1 lies 0.00 eV higher, so near that a negative U isn't shown. (0/−2) isn't settled, and came out 2.88 eV above the valence-band top and 0.60 eV below the conduction-band bottom. It takes more than one electron at once, but there the charge −1 lies 0.04 eV higher, so near that a negative U isn't shown.", "Counting from the valence-band top, the study from r²SCAN+rVV10's energies, in the same gap, has (+2/+1) at 1.74 eV; (+1/0) at 1.95 eV; (0/−1) at 2.75 eV; (−1/−2) at 2.81 eV. Not all of that study's levels are settled.", "At a charge of +2, it has 6 S at 2.76 to 2.82 Å and 1 As at 3.54 Å, where Cs had 7 S at 3.47 to 3.62 Å, 1 As at 3.95 Å and 2 Cs at 4.05 to 4.12 Å (of which 2 Cs are now 4.49 Å away and 1 S is now 4.25 Å away), and lies 0.6 Å off the site, and 2 S atoms have moved 1.1 to 1.2 Å towards the defect's site. At a charge of 0, it has 7 S at 2.62 to 2.99 Å and 1 As at 3.65 Å, where Cs had 7 S at 3.47 to 3.62 Å, 1 As at 3.95 Å and 2 Cs at 4.05 to 4.12 Å (of which 2 Cs are now 4.41 to 4.58 Å away), and lies 0.4 Å off the site, and 5 S atoms have moved 0.9 to 1.2 Å towards the defect's site, and two S have formed a bond of 2.12 Å. At a charge of −2, it has 6 S at 2.56 to 3.05 Å, 1 As at 3.78 Å and 1 Cs at 4.20 Å, where Cs had 7 S at 3.47 to 3.62 Å, 1 As at 3.95 Å and 2 Cs at 4.05 to 4.12 Å (of which 1 Cs is now 4.66 Å away and 1 S is now 4.62 Å away), and lies 0.9 Å off the site, and 2 S atoms have moved 1.3 to 1.4 Å towards the defect's site, and two S have formed a bond of 2.11 Å.", "At a charge of −2 at least one starting structure didn't settle, or rearranged the whole cell, and is left out. The 4f electrons of Ho are held in the core, so any band edge, level or trapping that they would bring is left out.", "HSE06 often makes so wide a gap too narrow, by a few tenths of an eV or, in the widest, by over 2 eV, so levels may lie further from one edge or both than is given, and one just inside the true gap may be missed."]}, "run_times": {"this_property": ["Our DFT code, r²SCAN single point (32 atoms, 8 k-points): 21 s on 4 vCPUs (Intel Xeon).", "Our DFT code, r²SCAN single point (32 atoms, 36 k-points): 8 s on 16 vCPUs (AMD EPYC).", "Our DFT code, r²SCAN single point with band energies, 3 runs (32 atoms): from 9 s (3×3×3 k-mesh, bands at 4 k-points) to 41 s (8 k-points, bands at 46 k-points) on 16 vCPUs, summing to 64 s.", "Our DFT code, HSE06 single point (32 atoms, 4 k-points): 92 s on 32 vCPUs (Intel Xeon).", "Our DFT code, r²SCAN DFPT Γ-point phonons, permittivity and Born charges with their ground state (32 atoms, 3×3×3 k-mesh, further k-points of its own for the field's response): 3.9 min on 16 vCPUs (Intel Xeon).", "pydefect, finite-size charge corrections, 23 runs: 2 to 4 s each on 4 vCPUs, summing to 62 s.", "Its runs, timed or not, include those on the perfect crystal, and the semilocal search for the defect's structures."]}}